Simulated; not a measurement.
{"formula": "Sr4Ge2Bi5", "space_group": "P2/m", "property": "optical response and colour of a metal", "method": {"name": "r²SCAN+rVV10", "program": "dft", "known_error": "In our tests on 21 metals, its reflectance near 633 nm missed the measured one by 4 percentage points in the median, but by 19 to 28 in copper, TiN and AuAl₂, and in an earlier test by 38 in VN."}, "notes": ["The spectrum is that of independent particles, without local fields or spin–orbit coupling. The free electrons' damping isn't calculated, but taken as 0.1 eV. The transitions between bands are smeared by 0.1 eV, and their lifetimes, which would smooth peaks and dips, are left out.", "A reflectance is a flat surface's at normal incidence, and the colour is that of its mirror reflection in daylight. They and ε are means over polarisations. The film is free-standing and has that mean ε, and the sunlight is AM1.5G. The sphere is far smaller than the wavelength, and a value for a range is a mean over photon energy. The dip is the lowest clear local minimum from 390 to 750 nm, and its place is only rough.", "The lowest plasmon is taken as the first energy at which ε₁ rises through zero with an ε₂ under 2, or under 5 if that zero is sharp. The strongest peak of energy loss can lie far higher. Over 8 eV ε₁ often grazes zero, so the plasmon can be many eV wide, and another zero could have counted. Its energy hasn't been tested against measurement."], "values": {"unscreened_plasma_energy_of_free_electrons_eV": 4.25, "least_unscreened_plasma_energy_over_polarisations_eV": 3.56, "polarisation_of_plasmon_and_onset": "in the direction in which the crystal conducts best", "lowest_plasmon_eV": 11.46, "interband_onset_eV": null, "reflectance_percent": {"450 nm": 47, "550 nm": 51, "633 nm": 49, "650 nm": 49}, "permittivity_at_633_nm": {"ε1": -6.1, "ε2": 14}, "dip_in_reflectance": {"wavelength_nm": 720, "reflectance_percent": 47}, "interband_ε2": {"0.5 eV": 52, "0.75 eV": 34, "1 eV": 25, "1.25 eV": 20, "1.5 eV": 18, "2 eV": 13, "3 eV": 7.5, "5 eV": 6.2}, "plasmonic_quality_−ε1/ε2_at_633_nm": 0.44, "colour_CIELAB": {"L*": 77, "a*": -4, "b*": 3, "C*": 5}, "sunlight_absorbed_by_an_opaque_piece_percent": 43, "daylight_through_a_10_nm_film_percent": 36, "width_of_hyperbolic_range_eV": 0.05, "absorption_of_a_small_sphere_in_water_um2_per_um3": {"400 to 700 nm": 16, "700 to 1350 nm": 10}, "mean_interband_ε2_from_800_to_2500_nm": 28}, "structure": {"cell": {"a": 7.906, "b": 4.648, "c": 9.674, "beta": 95.8}, "sites": [["Sr", "2m", 0.2626, 0, 0.5801], ["Sr", "2m", 0.2907, 0, 0.134], ["Ge", "2n", 0.4255, 0.5, 0.3792], ["Bi", "1b", 0, 0.5, 0], ["Bi", "2n", 0.0526, 0.5, 0.3342], ["Bi", "2n", 0.3551, 0.5, 0.8474]], "relaxed_in": "r²SCAN+rVV10", "starting_structure": "a calculated one from the Alexandria database"}, "ground_state": {"method": "r²SCAN+rVV10", "program": "dft", "energy_above_hull_meV_per_atom": 69, "magnetic_order": "none"}, "notes_on_the_results": {"notes": ["The free electrons' plasma energy is 4.25 eV (4.9 at 11° from c, 4.2 at 17° from a and 3.6 along b). The plasmon is given for light polarised in the direction in which the crystal conducts best. With the transitions between bands, the lowest plasmon lies at 11.46 eV, where that polarisation's ε₁ rises through zero and ε₂, with the free electrons' part, is 0.46.", "For light polarised in the direction in which the crystal conducts best, the ε₂ of the transitions between bands is already over 1 at 0.3 eV, the lowest energy that is looked at, so no onset is given. A clear window, in which it stays under 1 just above the plasmon, is looked for only where the plasmon lies under 5 eV.", "At 633 nm, by axis, ε is −16 + 19i nearly perpendicular to the ab plane, −6.7 + 21i at 6° from a and 4.2 + 2.0i along b. Depending on the polarisation, the reflectance runs from 15 to 72%, a contrast of 57 points.", "Between 0.5 and 5 eV, a small sphere of it in water absorbs with its most prominent peak at 1.28 eV, where its cross-section for each volume is 21 μm² per μm³ and ε is −3.1 + 2.5i for the polarisation that absorbs most. By 5 eV that cross-section has risen further, to 83. The sphere's plasmon needs ε₁ near −3.5 and a small ε₂.", "From 2.10 eV to 2.15 eV the crystal is hyperbolic: ε₁ is negative for one polarisation and positive for another, and in both larger in size than ε₂. The loss matters least at 2.12 eV, where ε is −14 + 14i nearly perpendicular to the ab plane and 5.1 + 2.1i along b. Its lower end is set by the negative ε₁, and just beyond it ε is −15 + 15i nearly perpendicular to the ab plane. Its upper end is set by the negative ε₁, and just beyond it ε is −13 + 14i perpendicular to the ab plane."]}, "run_times": {"this_property": ["r²SCAN+rVV10 single point with independent-particle optics (11 atoms, 180 k-points, 188 bands, k·p interpolation between the k-points): 66 s on 16 vCPUs (AMD EPYC)."]}}